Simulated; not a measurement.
{"formula": "GdCuSnSe3", "space_group": "Cmcm", "property": "electric field gradients and quadrupole couplings", "method": {"name": "r²SCAN", "program": "dft", "known_error": "In our tests on 74 crystals, none a known magnet or with a U, 83 quadrupole couplings lay typically 10% from the measured ones, but small ones can be far off, and in four salts with nearly degenerate d orbitals Fe's Mössbauer splittings were mostly 1.6 to 3 times too large."}, "notes": ["The gradients are for atoms at rest. Vzz is the tensor's principal value of largest size. A coupling is the size of eQVzz/h, for the isotope's tabulated quadrupole moment Q (Stone, IAEA, INDC(NDS)-0833, 2021). A site's number counts its element's sites in the structure's order.", "Spin–orbit coupling is left out, which can move the gradients at and beside Gd and Sn. In our tests it moved some heavy elements' by next to nothing, and Bi's in Bi₂Se₃ by over half.", "The gradient at Gd is less sure than the known error says: in our tests on three metals, Gd's was 0.4 to 1.6 times the measured one.", "The gradients are those of the magnetic state, whose order, uneven filling of the orbitals or slight distortion can give a site a gradient or an asymmetry that the structure's symmetry forbids. Where it makes a site's atoms differ, the largest is given. An NQR line leaves out the hyperfine field of that order, which would split it.", "The remaining notes are on the crystal's structure and ground state.", "The gap in r²SCAN is typically 20 to 30% too narrow, by our tests.", "r²SCAN can choose the wrong magnetic order, or give one to a crystal that really has none."], "structure": {"cell": {"a": 4.034, "b": 13.444, "c": 10.69}, "sites": [["Gd", "4a", 0, 0, 0], ["Cu", "4c", 0, 0.472, 0.25], ["Sn", "4c", 0, 0.763, 0.25], ["Se", "4c", 0, 0.0821, 0.25], ["Se", "8f", 0, 0.3576, 0.0725]], "relaxed_in": "r²SCAN", "starting_structure": "a calculated one from the Open Quantum Materials Database"}, "values": {"sites": {"Gd": {"Vzz_1e21_V_per_m2": -2.44, "asymmetry": 0.75, "isotope": "155Gd", "quadrupole_coupling_size_MHz": 74.8, "highest_NQR_line_MHz": 40.8}, "Cu": {"Vzz_1e21_V_per_m2": 0.94, "asymmetry": 0.1, "Vzz_axis": "along a", "isotope": "63Cu", "quadrupole_coupling_size_MHz": 4.98, "highest_NQR_line_MHz": 2.49}, "Sn": {"Vzz_1e21_V_per_m2": -3.94, "asymmetry": 0.09}, "Se1": {"Vzz_1e21_V_per_m2": -13.1, "asymmetry": 0.21}, "Se2": {"Vzz_1e21_V_per_m2": 4.05, "asymmetry": 0.09}}}, "ground_state": {"method": "r²SCAN", "program": "dft", "energy_above_hull_meV_per_atom": 43, "magnetic_order": "antiferromagnetic"}, "notes_on_the_results": {"notes": ["By Löwdin's projections, Cu's d orbitals hold 9.78 electrons, and dxy + dx²−y² − (dxz + dyz)/2 − dz² is −0.01, with z along the axis of Vzz. These counts move charge from anions to cations, so they compare only between sites with like neighbours, and to about 0.03 electron. A positive imbalance makes Vzz more positive, but uneven p orbitals, which aren't counted, often outweigh it."]}, "run_times": {"this_property": ["r²SCAN single point with electric field gradients (12 atoms, 144 k-points, spin-polarised): 68 s on 16 vCPUs (Intel Xeon).", "r²SCAN single point (12 atoms, 144 k-points, spin-polarised): 78 s on 16 vCPUs (Intel Xeon).", "Together these used 39 vCPU-minutes."]}}